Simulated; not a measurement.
{"formula": "ScMg3", "space_group": "Pm-3m", "property": "optical response and colour of a metal", "method": {"name": "r²SCAN", "program": "dft", "known_error": "In our tests on 21 metals, its reflectance near 633 nm missed the measured one by 4 percentage points in the median, but by 19 to 28 in copper, TiN and AuAl₂, and in an earlier test by 38 in VN."}, "notes": ["The spectrum is that of independent particles, without local fields or spin–orbit coupling. The free electrons' damping isn't calculated, but taken as 0.1 eV. The transitions between bands are smeared by 0.1 eV, and their lifetimes, which would smooth peaks and dips, are left out.", "A reflectance is a flat surface's at normal incidence, and the colour is that of its mirror reflection in daylight. They and ε are means over polarisations. The film is free-standing and has that mean ε, and the sunlight is AM1.5G. The sphere is far smaller than the wavelength, and a value for a range is a mean over photon energy. The dip is the lowest clear local minimum from 390 to 750 nm, and its place is only rough.", "These are the figures of the magnetic order that is given, and can change much with that order. The plasma energy and colour can be far off if the moments are false.", "The lowest plasmon is taken as the first energy at which ε₁ rises through zero with an ε₂ under 2, or under 5 if that zero is sharp. The strongest peak of energy loss can lie far higher. Over 8 eV ε₁ often grazes zero, so the plasmon can be many eV wide, and another zero could have counted. Its energy hasn't been tested against measurement."], "caution": "The crystal's structure or ground state is in some doubt; see the notes after the results.", "structure": {"cell": {"a": 4.507}, "sites": [["Sc", "1a", 0, 0, 0], ["Mg", "3c", 0, 0.5, 0.5]], "relaxed_in": "r²SCAN", "starting_structure": "a calculated one from the Materials Project"}, "values": {"unscreened_plasma_energy_of_free_electrons_eV": 3.72, "lowest_plasmon_eV": 11.49, "interband_onset_eV": null, "reflectance_percent": {"450 nm": 55, "550 nm": 48, "633 nm": 53, "650 nm": 56}, "permittivity_at_633_nm": {"ε1": -4.2, "ε2": 11}, "dip_in_reflectance": {"wavelength_nm": 560, "reflectance_percent": 48}, "interband_ε2": {"0.5 eV": 64, "0.75 eV": 58, "1 eV": 44, "1.25 eV": 26, "1.5 eV": 15, "2 eV": 11, "3 eV": 14, "5 eV": 4.8}, "plasmonic_quality_−ε1/ε2_at_633_nm": 0.38, "colour_CIELAB": {"L*": 76, "a*": 4, "b*": -5, "C*": 7}, "sunlight_absorbed_by_an_opaque_piece_percent": 36, "daylight_through_a_10_nm_film_percent": 33, "absorption_of_a_small_sphere_in_water_um2_per_um3": {"400 to 700 nm": 19, "700 to 1350 nm": 5.6}, "mean_interband_ε2_from_800_to_2500_nm": 41}, "ground_state": {"method": "r²SCAN", "program": "dft", "energy_above_hull_meV_per_atom": 0, "magnetic_order": "antiferromagnetic"}, "notes_on_the_results": {"notes": ["With the transitions between bands, the lowest plasmon lies at 11.49 eV, where the mean ε₁ rises through zero and ε₂, with the free electrons' part, is 0.10.", "Up to 8 eV, the mean ε₂ of the transitions between bands has local peaks of 16 at 2.7 eV and 7.0 at 4.4 eV. It is already over 1 at 0.3 eV, the lowest energy that is looked at, so no onset is given. A clear window, in which it stays under 1 just above the plasmon, is looked for only where the plasmon lies under 5 eV.", "Between 0.5 and 5 eV, a small sphere of it in water absorbs with its most prominent peak at 4.02 eV, where its cross-section for each volume is 88 μm² per μm³ and ε is −3.9 + 4.8i. The sphere's plasmon needs ε₁ near −3.5 and a small ε₂.", "The remaining notes are on the crystal's structure and ground state.", "Only some starts reach its moments, and DFT often gives such a metal moments that the real one lacks, so this one's may not be real."]}, "run_times": {"this_property": ["r²SCAN single point with independent-particle optics (8 atoms, 11×11×11 k-mesh, 105 bands, k·p interpolation between the k-points, spin-polarised): 19 s on 16 vCPUs (AMD EPYC)."]}}